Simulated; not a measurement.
{"formula": "YBiO2Br2", "space_group": "P4mm", "property": "effective masses", "method": {"name": "r²SCAN+rVV10 without spin–orbit coupling or phonons, as the bare bands' conductivity masses, averaged over each edge's carriers at 300 K", "program": "The DFT code and BoltzTraP2 26.3.1", "known_error": "Without spin–orbit coupling, masses in compounds of Tl, Pb, Bi, Po or At can be far off, and in our tests on two lead chalcogenides were about four times the measured ones or more."}, "notes": ["A carrier's mass is the harmonic mean over directions.", "The distance to the next band is the least at one k-point, among the states within 0.1 eV of the edge.", "Spin–orbit coupling on its heavy atoms can change the masses markedly.", "The remaining notes are on the crystal's structure and ground state.", "Without spin–orbit coupling, a wide gap in r²SCAN+rVV10 of an oxide of Bi is typically within about 10% of the measured edge of absorption.", "With spin–orbit coupling a gap in r²SCAN+rVV10 is usually too narrow, so it needn't be nearer the real one than the gap without."], "caution": "Some of these results are doubtful; see the notes after them.", "values": {"electron_mass_mₑ": 0.31, "electron_masses_by_direction_mₑ": {"in the ab plane": 0.26, "along c": 0.47}, "electron_density_of_states_mass_mₑ": 0.31, "effective_density_of_conduction_states_at_300_K_per_cm3": 4.3e+18, "conduction_bottom_at": "Z", "distance_to_the_next_conduction_band_eV": 1.9, "hole_mass_mₑ": 1.6, "hole_masses_by_direction_mₑ": {"in the ab plane": 1.2, "along c": 8.1}, "hole_density_of_states_mass_mₑ": 6.8, "effective_density_of_valence_states_at_300_K_per_cm3": 4.5e+20, "valence_top_at": "X", "distance_to_the_next_valence_band_eV": 0.36}, "structure": {"cell": {"a": 3.877, "c": 8.125}, "sites": [["Y", "1a", 0, 0, 0], ["Bi", "1b", 0.5, 0.5, 0.2921], ["O", "2c", 0.5, 0, 0.1398], ["Br", "1a", 0, 0, 0.4929], ["Br", "1b", 0.5, 0.5, 0.81]], "relaxed_in": "r²SCAN+rVV10", "starting_structure": "a calculated one from the Open Quantum Materials Database"}, "ground_state": {"method": "r²SCAN+rVV10", "program": "dft", "energy_above_hull_meV_per_atom": 18, "magnetic_order": "none"}, "notes_on_the_results": {"notes": ["HSE06 puts the valence top at R, so the holes' masses may differ from these.", "The remaining notes are on the crystal's structure and ground state.", "The crystal lies 18 meV per atom above another structure of this formula, one from our own calculations in space group P2_1/m."]}, "run_times": {"this_property": ["r²SCAN+rVV10 single point with band energies, 2 runs (6 atoms, 72 k-points): 11 s (bands at 56 k-points) and 15 s (bands at 55 k-points) on 4 vCPUs (Intel Xeon).", "r²SCAN+rVV10 single point with band energies, 4 runs (6 atoms, 72 k-points): from 7 s (bands at 232 k-points) to 15 s (bands at 320 k-points) on 16 vCPUs (Intel Xeon), summing to 40 s.", "BoltzTraP2, band interpolation and Boltzmann transport (6 atoms, 3 bands, 566 irreducible k-points): 29 s on 4 vCPUs (AMD EPYC).", "Together these used 14 vCPU-minutes."]}}